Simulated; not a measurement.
{"formula": "Ba2FeScAsO3", "space_group": "P4/nmm", "property": "orbital make-up of the electronic states", "method": {"name": "r²SCAN, with Löwdin's projections of the states", "program": "our DFT code", "known_error": "In our tests on 61 crystals, our DFT code and VASP agreed within 0.05 eV on a centre and 1 point on a share nine times in ten, but another choice of orbitals often changes a share by 10 to 60% of itself, and typically moves a centre by 0.1 eV, or by 0.3 for an early metal's d and 0.7 for a metal's p."}, "notes": ["Our DFT code projects the states on free atoms' orbitals, made orthogonal by Löwdin's method, and our own script averages over energy, so counts and shares are approximate.", "A shell's centre is the mean energy of the middle 80% of its filled states, over all its element's atoms, and its marks are the means around their 10% and 90% points. Its count includes its share of the bonds, so a formally empty shell has one too.", "What a shell has below the lowest energy that is counted, as in the 2s bands of N, O and F, is left out, so its count can be short.", "Energies are from the valence-band top, and states are counted down to −12 eV, or −17 for Ba 5p and As 4s. A shell may have gaps between its marks, so its centre is a mean and needn't be a level. Weight in a distant band can pull a mark far out, and the centre too.", "The shares of the highest filled and the lowest empty state are means over any states that are degenerate with them. Those within 0.3 eV can differ, since a flatter band nearby can outweigh that state.", "The rest of the states lies in shells that aren't named, such as most elements' outer s, or in no orbital, as between the atoms. Most metals' empty p shells aren't projected on, so their neighbours' counts and shares take in part of that weight.", "The empty d shell of Ba is projected on for the shares, and not for the counts.", "The d shells of Ba and Sc are wide enough to take in part of the neighbours' states, so their weight in the filled states can be too high.", "These states are calculated without spin–orbit coupling, which would split Ba 5p.", "The remaining notes are on the crystal's structure and ground state.", "In square sheets of Fe in tetrahedra, r²SCAN gives moments that are too large, and often a gap. Real crystals with such sheets are mostly metals, with smaller moments or, as in FeSe and LiFeAs, no magnetic order.", "r²SCAN can choose the wrong magnetic order, or give one to a crystal that really has none."], "caution": "The crystal's structure or ground state is in some doubt; see the notes after the results.", "structure": {"origin_choice": 2, "cell": {"a": 4.147, "c": 16.851}, "sites": [["Ba", "2c", 0.25, 0.25, 0.1878], ["Ba", "2c", 0.25, 0.25, 0.4144], ["Fe", "2a", 0.75, 0.25, 0], ["Sc", "2c", 0.25, 0.25, 0.6889], ["As", "2c", 0.25, 0.25, 0.9198], ["O", "2c", 0.25, 0.25, 0.5718], ["O", "4f", 0.75, 0.25, 0.2914]], "relaxed_in": "r²SCAN", "starting_structure": "a calculated one from the Materials Project"}, "values": {"filled_shells": {"Ba 5p": {"electrons_per_atom": 5.9, "centre_eV": -12.99, "lower_mark_eV": -13.4, "upper_mark_eV": -12.0}, "Fe 3d": {"electrons_per_atom": 6.6, "centre_eV": -2.77, "lower_mark_eV": -4.4, "upper_mark_eV": -0.5}, "Sc 3d": {"electrons_per_atom": 1.3, "centre_eV": -4.03, "lower_mark_eV": -4.7, "upper_mark_eV": -3.2}, "As 4s": {"electrons_per_atom": 1.7, "centre_eV": -10.96, "lower_mark_eV": -12.2, "upper_mark_eV": -8.1}, "As 4p": {"electrons_per_atom": 4.4, "centre_eV": -2.91, "lower_mark_eV": -4.8, "upper_mark_eV": -1.0}, "O 2p": {"electrons_per_atom": 5.1, "centre_eV": -3.62, "lower_mark_eV": -4.6, "upper_mark_eV": -2.7}}, "shares_within_0.3_eV_of_the_valence_band_top_percent": {"Fe 3d": 82, "As 4p": 5, "Ba 5d": 5, "As 4s": 1, "O 2p": 1, "the rest": 6}, "shares_within_0.3_eV_of_the_conduction_band_bottom_percent": {"Fe 3d": 65, "Ba 5d": 15, "As 4p": 5, "O 2p": 2, "Sc 3d": 1, "the rest": 11}, "shares_of_the_highest_filled_state_percent": {"Fe 3d": 57, "As 4p": 24, "Ba 5d": 8, "As 4s": 2, "O 2p": 1, "Sc 3d": 1, "the rest": 7}, "shares_of_the_lowest_empty_state_percent": {"Fe 3d": 70, "Ba 5d": 11, "O 2p": 1, "the rest": 18}}, "ground_state": {"method": "r²SCAN", "program": "our DFT code", "energy_above_hull_meV_per_atom": 0, "magnetic_order": "antiferromagnetic"}, "notes_on_the_results": {"notes": ["The highest energy at which Ba 5p holds most of the states is −12.58 eV, and the next band begins 0.95 eV above that.", "The remaining notes are on the crystal's structure and ground state.", "In its magnetic order, a distortion strains the crystal by up to 0.5%, which is averaged out in the structure that is given."]}, "run_times": {"this_property": ["Our DFT code, r²SCAN single point with density of states, 2 runs (32 atoms, 5×5×5 k-mesh, 10×10×10 k-mesh for the density of states, spin-polarised): 6.0 min each on 16 vCPUs (AMD EPYC).", "Of these, the runs added for the analysis of the shells (methods run: r²SCAN) used 97 vCPU-minutes.", "Of these, the runs added for the analysis of the band edges (methods run: r²SCAN) used 96 vCPU-minutes.", "A calculation may also rest on runs that weren't added for it."]}}